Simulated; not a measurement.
{"formula": "Ba4SrTe5", "space_group": "R-3m", "property": "Seebeck coefficient against doping and temperature", "of": {"carriers": "holes"}, "method": {"name": "Boltzmann equation at a constant relaxation time, on r²SCAN's bands with spin–orbit coupling and without rVV10", "program": "The DFT code and BoltzTraP2 26.3.1", "known_error": "In our only tests with gaps over 1 eV in r²SCAN, on three oxides and TiCoSb, whose gaps reach 2.2 eV, it fell short of all 14 measured coefficients, typically by a third. Our checks add no k-points between the lines that a note describes, so a value can occasionally be off by several times what they show, above all where many bands cross near an edge, as in a supercell."}, "notes": ["Each mass is that of one parabolic band with as many holes and the same conductivity or Seebeck coefficient.", "The values without an axis are for grains of all orientations side by side.", "While one sign of carrier conducts, the coefficient depends on how the relaxation time changes with energy, and not on its length. The second set of values has scattering in proportion to the density of states, which in doped crystals missed measurements by more, nearly always falling short, and sometimes had the wrong sign.", "Doping only moves the Fermi level in the static crystal's bands, which is crude at 10²¹ per cm³. Phonon drag and polarons are left out, and whether the crystal can be so doped or so heated isn't calculated.", "The remaining notes are on the crystal's structure and ground state.", "The gap in r²SCAN+rVV10 is typically 20 to 30% too narrow, by our tests.", "With spin–orbit coupling a gap in r²SCAN+rVV10 is usually too narrow, so it needn't be nearer the real one than the gap without."], "caution": "Some of these results are doubtful; see the notes after them.", "structure": {"cell": {"a": 4.91, "c": 60.21}, "sites": [["Ba", "6c", 0, 0, 0.2007], ["Ba", "6c", 0, 0, 0.398], ["Sr", "3a", 0, 0, 0], ["Te", "3b", 0, 0, 0.5], ["Te", "6c", 0, 0, 0.0987], ["Te", "6c", 0, 0, 0.3026]], "relaxed_in": "r²SCAN+rVV10", "starting_structure": "a guess, made by putting other elements into another crystal's structure, and relaxing or resizing it with learned potentials"}, "values": {"net_doping_per_cm3": [1e+18, 1e+19, 1e+20, 1e+21], "seebeck_coefficient_microvolt_per_K": {"300 K": [477, 282, 110, 40], "600 K": [569, 372, 186, 79], "900 K": [635, 437, 248, 113]}, "seebeck_coefficient_with_scattering_by_density_of_states_microvolt_per_K": {"300 K": [415, 225, 68, 3], "600 K": [507, 311, 127, 9], "900 K": [561, 364, 173, 27]}, "seebeck_coefficient_by_axis_microvolt_per_K": {"a": {"300 K": [480, 285, 115, 37], "600 K": [574, 377, 190, 76], "900 K": [638, 441, 250, 111]}, "c": {"300 K": [470, 275, 99, null], "600 K": [557, 360, 174, null], "900 K": [626, 429, 241, null]}}, "conductivity_over_relaxation_time_1e18_per_ohm_m_s": {"300 K": [0.048, 0.48, 4.4, 26], "600 K": [0.041, 0.4, 3.8, 25], "900 K": [0.034, 0.34, 3.2, 24]}, "conductivity_over_relaxation_time_by_axis_1e18_per_ohm_m_s": {"a": {"300 K": [0.048, 0.48, 4.5, 28], "600 K": [0.043, 0.42, 4.0, 27], "900 K": [0.037, 0.36, 3.5, 26]}, "c": {"300 K": [0.047, 0.47, 4.1, null], "600 K": [0.037, 0.37, 3.3, null], "900 K": [0.03, 0.29, 2.7, null]}}, "undoped_seebeck_coefficient_microvolt_per_K": {"900 K": -329}, "undoped_seebeck_coefficient_with_scattering_by_density_of_states_microvolt_per_K": {"900 K": -358}, "undoped_seebeck_coefficient_by_axis_microvolt_per_K": {"a": {"900 K": -340}, "c": {"900 K": -303}}, "undoped_conductivity_over_relaxation_time_1e18_per_ohm_m_s": {"900 K": 0.00022}, "undoped_conductivity_over_relaxation_time_by_axis_1e18_per_ohm_m_s": {"a": {"900 K": 0.00024}, "c": {"900 K": 0.00019}}, "undoped_carriers_of_each_sign_per_cm3": {"900 K": 2300000000000000.0}, "fermi_level_below_the_valence_band_top_eV": {"300 K": [-0.07, -0.01, 0.08, 0.31], "600 K": [-0.21, -0.09, 0.05, 0.29], "900 K": [-0.38, -0.2, -0.01, 0.27]}, "conductivity_mass_in_electron_masses": {"300 K": [0.59, 0.59, 0.65, 1.1], "600 K": [0.69, 0.7, 0.75, 1.1], "900 K": [0.82, 0.83, 0.87, 1.2]}, "seebeck_mass_in_electron_masses": {"300 K": [0.88, 0.88, 0.87, 1.3], "600 K": [0.9, 0.9, 0.91, 1.4], "900 K": [1.0, 1.0, 1.0, 1.4]}, "highest_power_factor_over_relaxation_time_1e10_W_per_m_K2_s": {"300 K": 5.6, "600 K": 16, "900 K": 31}, "doping_at_that_power_factor_per_cm3": {"300 K": 6e+19, "600 K": 1e+21, "900 K": 1e+21}, "seebeck_coefficient_at_that_power_factor_microvolt_per_K": {"300 K": 148, "600 K": 79, "900 K": 113}, "with_a_coefficient_of_at_least_100_microvolt_per_K": {"highest_power_factor_over_relaxation_time_1e10_W_per_m_K2_s": {"600 K": 13}, "doping_at_that_power_factor_per_cm3": {"600 K": 2e+20}, "seebeck_coefficient_at_that_power_factor_microvolt_per_K": {"600 K": 144}}, "gap_of_these_bands_eV": 1.7}, "ground_state": {"method": "r²SCAN+rVV10", "program": "dft", "energy_above_hull_meV_per_atom": 5, "magnetic_order": "none"}, "notes_on_the_results": {"notes": ["The bands have a gap of 1.70 eV, against a gap of 1.95 eV without spin–orbit coupling.", "The sums count the calculated bands' states within 1.2 eV of the band edges, with BoltzTraP2's limit on the Fermi function's argument (fd._FD_XMAX) set to 60. For the second set, our script finds the mean squared velocity at each energy in bins of 0.005 meV, on up to eight randomly shifted k-meshes.", "BoltzTraP2 interpolated the bands from 995 k-points that symmetry leaves distinct, and misses further points near the edges by about 2 meV. The crystal's lattice planes lie up to 20.1 Å apart, so each k-point near a band edge was put on a line of 16 across the zone, at right angles to those planes. As a check, the sums were repeated with lines of half as many, and with a Fourier series that is smoother from one line to the next, each time with other random shifts. That changes the given tables of Seebeck coefficients and conductivities by 5% or less, with a coefficient's size taken as at least 86 μV/K and at most 500. Any that it changes by over 5%, or doesn't give, is null, as is an axis's coefficient wherever its conductivity is. So is any mass or power factor that rests on one, or itself changes by over 10%, or whose best doping isn't settled.", "The undoped values hang on the gap, and the coefficient above all on the assumption that electrons and holes have the same relaxation time. At 900 K they hold only for a perfect crystal, since a real one's defects can outnumber so few carriers. At 300 and 600 K so few carriers cross the gap that they aren't given.", "The highest power factor is sought among the dopings of 10¹⁷ to 10²¹ per cm³ that give the coefficient the carriers' own sign, and leave the Fermi level within 0.5 eV of the gap. At 600 and 900 K it is still rising at one of those limits. At 600 K its coefficient is under 100 μV/K in size, so the carriers' own conduction of heat would leave a poor thermoelectric.", "The remaining notes are on the crystal's structure and ground state.", "Learned potentials relaxed some other structures of this formula and put them higher, and DFT didn't calculate them, so one may still be lower."]}, "run_times": {"this_property": ["r²SCAN single point, 2 runs (10 atoms): 7 s (25 k-points) and 14 s (121 k-points) on 4 vCPUs (AMD EPYC).", "r²SCAN single point with band energies, 3 runs (10 atoms, 25 k-points): from 11 s (bands at 21 k-points) to 21 s (bands at 37 k-points) on 4 vCPUs (AMD EPYC), summing to 53 s.", "r²SCAN+SOC single point with band energies, 3 runs (10 atoms, 25 k-points): from 15 s (bands at 16 k-points) to 1.8 min (bands at 97 k-points) on 16 vCPUs, summing to 2.6 min.", "r²SCAN+SOC single point with band energies, 4 runs (10 atoms, 25 k-points): from 89 s to 2.8 min (both of those: bands at 211 k-points) on 16 vCPUs (Intel Xeon), summing to 7.8 min.", "BoltzTraP2, band interpolation and Boltzmann transport, 3 runs (10 atoms, 14 bands): from 12 s (503 irreducible k-points) to 46 s (995 irreducible k-points) on 4 vCPUs (AMD EPYC), summing to 93 s.", "Together these used 3.0 vCPU-hours."]}}